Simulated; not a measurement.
{"formula": "BaSrCaWO6", "space_group": "P-1", "property": "band gap", "method": {"name": "HSE06, without phonons or spin–orbit coupling, but for the values that name the coupling", "program": "dft"}, "notes": ["The change that spin–orbit coupling makes to the gap is from HSE06 made self-consistent with it.", "Coordinates of k are in the reciprocal axes of the conventional cell."], "values": {"band_gap_eV": 4.51, "gap_type": "indirect, but nearly direct", "valence_top_at": "zone-boundary point k = (0.5, 0.5, 0)", "conduction_bottom_at": "Γ", "least_direct_gap_eV": 4.53, "least_direct_gap_at": "zone-boundary point k = (0.5, 0.5, 0)", "band_gap_with_spin_orbit_eV": 4.49, "least_direct_gap_with_spin_orbit_eV": 4.51}, "structure": {"cell": {"a": 5.884, "b": 5.885, "c": 8.31, "alpha": 90.38, "beta": 90.29, "gamma": 89.8}, "sites": [["Ba", "2i", 0.004, 0.5146, 0.7498], ["Sr", "2i", 0.498, 0.0227, 0.7505], ["Ca", "1a", 0, 0, 0], ["Ca", "1h", 0.5, 0.5, 0.5], ["W", "1b", 0, 0, 0.5], ["W", "1e", 0.5, 0.5, 0], ["O", "2i", 0.0675, -0.0166, 0.2731], ["O", "2i", 0.2053, 0.2516, 0.5217], ["O", "2i", 0.2432, 0.3003, 0.985], ["O", "2i", 0.2518, 0.7982, 0.5439], ["O", "2i", 0.3077, 0.7606, 0.9581], ["O", "2i", 0.4515, 0.5401, 0.2274]], "relaxed_in": "r²SCAN", "starting_structure": "a calculated one from the Materials Project"}, "ground_state": {"method": "r²SCAN", "program": "dft", "energy_above_hull_meV_per_atom": 14, "band_gap_eV": 3.49, "band_gap_with_spin_orbit_eV": 3.47, "magnetic_order": "none"}, "notes_on_the_results": {"on_the_method": {"known_error": "In our tests on 35 oxides of early transition metals to which it gave over 4 eV, HSE06's gap was always wider than the measured one, mostly an edge of absorption, by 1.0 eV on average."}}, "run_times": {"this_property": ["HSE06 single point with band energies, 2 runs (20 atoms): 16 s (18 k-points, bands at 1 k-point) and 21 s (24 k-points, bands at 5 k-points) on 16 vCPUs (AMD EPYC).", "HSE06+SOC single point with band energies (20 atoms, 18 k-points, bands at 1 k-point): 65 s on 32 vCPUs (AMD EPYC).", "Together these used 45 vCPU-minutes."]}}